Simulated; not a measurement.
{"film": "amorphous In–Ga–Zn oxide (In:Ga:Zn = 3:1:1)", "defect": "an oxygen vacancy", "series": "Oxygen vacancies in amorphous In–Ga–Zn oxide (In:Ga:Zn = 3:1:1), from site to site", "method": "Plane-wave PAW DFT in our DFT code, at the one k-point (¼, ¼, ¼) and at the film's own fixed lattice. r²SCAN found the structures, with the middle of a smooth cutoff at 330 eV in the searches and then at 540 eV. HSE06, DD-PBE0 and HISS are single points at those structures, at 510 eV. DD-PBE0 has 1/ε∞ = 0.26 of exact exchange, by the film's calculated ε∞, and HISS is a double range-separated hybrid. An even number of electrons was relaxed without spin, and then tested for a lower magnetic state in r²SCAN, but in the hybrids only at saddles with a narrow gap. \"HSE06, relaxed\" is no single point, but has each structure converged again in HSE06. At each charge DFT relaxed starting structures about the site, and for a full shell that stayed there a learned potential proposed more. The lowest form at the site was taken, which needn't be the lowest in the cell. Where hops were searched, it then settled, step by step, into any lower minimum that it reaches with its electrons kept, either over less than 0.2 eV or, if that minimum is no hop away, by a way no higher than its lowest hop. Values are for the settled form unless they say otherwise. A vacancy lies at that O site of the perfect film which is left over when all O are matched to those by the least movement, so it can move while trapped electrons stay on some of the same metals. An ionised one often settles at another site, and its main level then includes that move. Annealing, which wasn't done, would let an ionised one find lower sites and the glass close up further about it, and so raise its levels. A formation energy has the Fermi level at the conduction edge, counts O from ½O₂ and H from ½H₂ at rest, and has Kumagai and Oba's correction for a charge's images. A level (q/q′) is the Fermi level at which those charges tie. Levels are counted from the same method's conduction edge in the perfect cell, with its atoms at rest, so a negative one is in the gap and a positive one in the band. That edge is at Γ, from a 2×2×2 mesh. Electrons that spread over more than a quarter of the atoms are the band's, and give no value. Atoms' shares and charges, lengths and harmonic wavenumbers are r²SCAN's. A free energy adds the ideal gas and three modes for each atom that comes or goes, and no other change in the film's vibrations or edges. To see whether the glass itself had relaxed, each full shell's form was undone, with any missing O put back in the best of up to 25 holes. A form one hop away wasn't, and may include such a gain. It's the end of one of the lowest few hops, and others may end lower. In, Ga and Zn count as bonded to O within 2.65, 2.35 and 2.5 Å, and to H within 2.45, 2.2 and 2.25. A bond to O is broken or made if it passes that by 0.15 Å on both sides. Coordinates are in Å from the O, the vacant site, the H or the middle of two H.", "film's_making": "The film is modelled by 8 cubic, periodic and stoichiometric cells of 168 atoms, with no surface and no hydrogen of their own. A learned potential cooled each from a melt, at 10 K/ps from 1,900 to 700 K, at no pressure. r²SCAN relaxed the cells to zero pressure, though a cube keeps a shear stress of about 1 GPa, and aged them: it put a vacancy (neutral, and +2) or a proton at each O, or a hydride beside each metal atom, relaxed, undid that and relaxed again, and kept any form that was over 0.04 eV lower with no O–O or metal–metal bond. A wider search can still find lower ones. A sputtered or ALD film isn't made so, and its structure may differ.", "known_errors": "At 34 sites r²SCAN's search was repeated with twice the effort and another seed. Of their 60 forms, 49 kept their energy within 0.05 eV. Seven came out lower, by up to 0.4 eV (about 30% of r²SCAN's gap), and four higher, by up to 0.75. Forms in five compositions were relaxed again in cells eight times as large, in r²SCAN at the lower cutoff and with no new search. Some bare vacancies then gave their electrons to the band, and fell by 0.4 to 1.5 eV (30% of r²SCAN's gap or more), so the small cell can hold forms that a film wouldn't. They were all three neutral ones whose filled level lay within 0.3 eV of the conduction edge, three of 13 from there to 0.7, and seven of nine at +1 within 0.6, but none of 13 deeper forms. With electrons kept at the defect, 39 levels moved by 0.05 eV (root mean square; 4% of that gap), and 81 formation energies by 0.06, but 20 others, in which more than five atoms move over 0.5 Å, by 0.18 (15%). At the same structures, 16 r²SCAN levels differed in VASP by 0.04 eV, and 40 formation energies by 0.07 (root mean squares; 3 and 5% of the gap). From each method's conduction edge, 29 levels lay on average 0.57 eV higher in r²SCAN than in the RPA with G₀W₀'s edge, and 0.40 higher in HSE06 (19 and 14% of G₀W₀'s gap). DD-PBE0's and HISS's differed from the RPA's by 2 and 5% of it (root mean squares), though their gaps are 17% wider. Where the ionised vacancy barely stays at its site, how far it settles depends on the search. ", "lab_check": "We found no measured thermodynamic level or formation energy of this defect in an amorphous film, so those and their trends with composition are unchecked. In crystalline ZnO, each method makes the vacancy deep, with no stable +1 charge, as is observed. Its filled level's depth there was 32% (1.0 eV) less than its absorption peak's energy in HSE06, which misses our bar of 0.8 eV, and 9 to 11% less in DD-PBE0 and HISS. With no bar set, 53 neutral vacancies' filled levels in amorphous InGaZnO₄ were compared with the mean optical depths of states in two sorts of transistor, which were put down to vacancies only by comparison with DFT. On average HSE06's were 17 and 31% too shallow, DD-PBE0's 36 and 13% too deep, and HISS's within 15%. HSE06's gap of amorphous InGaZnO₄ is 21% under measured ones, and DD-PBE0's and HISS's are 8 to 9% over.", "cell": {"atoms": "In42 Ga14 Zn14 O98", "side_Å": 13.04, "film's_density_g/cm³": 6.27}, "site": "cell 6, site 158 (In2Ga), an O that was chosen at random, apart from its cell's others", "that_O_in_the_perfect_film": {"its_metals_(and_how_many_O_each_has)": "Ga at 1.87 Å (4 O), In at 2.09 Å (5 O), In at 2.16 Å (5 O)", "Bader_charge_e": -1.3, "electron's_potential_energy_over_the_mean_at_O_eV": -0.23, "atoms_within_3.5_Å_xyz": "O 0.00 0.00 0.00; Ga 0.62 1.15 1.34; In 1.54 -0.50 -1.32; In -0.19 -1.97 0.86; O 1.80 -2.11 0.16; O -0.91 1.22 2.35; O -2.24 -1.76 0.44; O 2.24 0.53 1.97; In -2.64 -0.78 -1.31; O 1.16 2.77 0.73; O -1.83 0.63 -2.46; O 3.12 0.85 -0.92; O 1.32 0.61 -3.09; O 1.18 -2.24 -2.39"}, "cell's_gap_eV": {"r²SCAN": 1.22, "HSE06": 2.29, "DD-PBE0": 3.08, "HISS": 3.23, "HSE06, relaxed": 2.36}, "calculated_static_permittivity_in_the_correction": 13.9, "charges": [{"charge": "+2", "starting_structures": "21, of which 21 went to another place or bonding", "has_settled_at_another_O_site": {"its_metals_(and_how_many_O_each_has)": "Zn at 1.93 Å (4 O), In at 2.12 Å (5 O), In at 2.16 Å (5 O), In at 2.20 Å (5 O)", "Bader_charge_e": -1.27, "electron's_potential_energy_over_the_mean_at_O_eV": -0.13}, "from_the_chosen_site_Å": 2.78, "film's_change": {"furthest_move": "O by 1.87 Å", "move_over_0.5_Å": "3 O and 1 In", "bonds_broken": "1 In–O and 1 Ga–O", "bonds_made": "1 In–O and 1 Ga–O"}, "atoms_within_3.5_Å_xyz": "O -0.88 1.57 0.49; Zn 1.12 1.37 1.11; O -0.48 0.05 -2.22; In 0.51 -1.63 -1.55; In -2.21 0.07 0.90; In -0.73 2.01 -1.52; O -2.22 -1.73 -0.23; O 0.91 -2.70 0.20; O 0.81 0.24 2.75; O 2.75 0.88 0.35; O 1.19 2.96 -1.10", "formation_energy_eV": {"r²SCAN": 2.85, "HSE06": 2.96, "DD-PBE0": 3.66, "HISS": 3.97, "HSE06, relaxed": 3.02}, "of_which_the_images'_correction_in_r²SCAN_eV": 0.41}, {"charge": "+1", "starting_structures": "2, of which 1 gave electrons to the conduction band", "trapped_electrons": {"of_the_highest_filled_level": "Ga with 3 O has 15% (and gains 0.32 e), In with 5 O has 14% (and gains 0.25 e)", "closest_of_those_metals": "Ga–In at 3.10 Å, against 3.26 in the perfect film"}, "film's_change": {"furthest_move": "O by 1.04 Å", "move_over_0.5_Å": "1 O", "bonds_broken": "1 Ga–O", "bonds_made": "1 In–O"}, "trapped_electrons'_Kohn–Sham_level_eV": {"r²SCAN": -0.58, "HSE06": -1.11, "DD-PBE0": -1.84, "HISS": -1.67, "HSE06, relaxed": -1.05}, "formation_energy_eV": {"r²SCAN": 3.98, "HSE06": 4.01, "DD-PBE0": 4.39, "HISS": 4.84, "HSE06, relaxed": 4.05}, "of_which_the_images'_correction_in_r²SCAN_eV": 0.12}, {"charge": "0", "starting_structures": "34, of which 9 gave electrons to the conduction band", "trapped_electrons": {"of_the_highest_filled_level": "In with 4 O has 15% (and gains 0.55 e), Ga with 3 O has 14% (and gains 0.50 e)", "closest_of_those_metals": "In–Ga at 2.76 Å, against 3.26 in the perfect film"}, "film's_change": {"furthest_move": "O by 0.65 Å", "move_over_0.5_Å": "1 O"}, "atoms_within_3.5_Å_xyz": "In 1.09 -0.28 -1.17; Ga 0.66 1.05 1.20; In -0.20 -2.03 0.91; O -1.35 0.58 -2.05; O -0.89 1.11 2.22; O 1.74 -2.10 0.22; O -2.20 -1.68 0.45; O 1.13 2.75 0.72; O 2.27 0.57 1.99; In -2.65 -0.79 -1.36; O 1.12 -2.08 -2.28; O 3.05 0.83 -0.91; O 1.31 0.64 -3.08; Zn 3.03 -1.12 1.23", "trapped_electrons'_Kohn–Sham_level_eV": {"r²SCAN": -0.8, "HSE06": -1.44, "DD-PBE0": -2.17, "HISS": -2.03, "HSE06, relaxed": -1.49}, "formation_energy_eV": {"r²SCAN": 3.58, "HSE06": 3.39, "DD-PBE0": 3.43, "HISS": 3.88, "HSE06, relaxed": 3.39}, "a_lower_form_one_hop_away": {"hop": "the vacancy moves", "barrier_in_r²SCAN_eV": 1.32, "formation_energy_eV": {"r²SCAN": 3.1, "HSE06": 2.76, "DD-PBE0": 2.78, "HISS": 2.98, "HSE06, relaxed": 2.77}}}], "level_(+2/0)_from_the_conduction_edge_eV": {"r²SCAN": 0.37, "HSE06": 0.22, "DD-PBE0": -0.12, "HISS": -0.04, "HSE06, relaxed": 0.18}, "that_level_with_the_lower_forms_one_hop_away_eV": {"r²SCAN": 0.12, "HSE06": -0.1, "DD-PBE0": -0.44, "HISS": -0.49, "HSE06, relaxed": -0.12}, "stable_charge_at_the_conduction_edge,_before_any_hop": {"r²SCAN": "+2", "HSE06": "+2", "DD-PBE0": "0", "HISS": "0", "HSE06, relaxed": "+2"}, "those_methods_agree_on_it": false, "levels_with_every_charge_at_the_chosen_site_eV": {"(+1/0)": {"r²SCAN": -0.4, "HSE06": -0.62, "DD-PBE0": -0.97, "HISS": -0.95, "HSE06, relaxed": -0.66}}, "notes": ["At charge +1, in r²SCAN, the highest filled level lies over the conduction edge or within 0.6 eV of it, so in a larger cell the band may take its electrons.", "In HSE06 and relaxed HSE06, the other charge is the stable one after that hop."], "note_on_the_runs": "A run of rough relaxations has up to four, with the time of all and the steps of the longest.", "run_times": ["rough r²SCAN relaxations of a search, in our DFT code, 26 runs (167 to 168 atoms): 49 to 692 s each on 8 vCPUs (AMD EPYC, Intel Xeon).", "relaxations with a learned potential, and not DFT (167 atoms): 6 s on one shared H100.", "r²SCAN relaxation and single point, in our DFT code, 4 runs (167 to 168 atoms): 209 to 555 s each on 8 vCPUs (AMD EPYC).", "single points in HSE06, DD-PBE0, HISS, with the search for lower states, in our DFT code, 4 runs (167 to 168 atoms): 42 to 131 s each on one H200.", "HSE06 relaxation and single point, in our DFT code, 4 runs (167 to 168 atoms): 21 to 59 s each on one H200.", "the molecule O₂ in each method, in our DFT code (2 atoms): 46 s on one H200.", "r²SCAN force constants by finite differences, in our DFT code (168 atoms): 272 s on 8 vCPUs (AMD EPYC).", "single points in r²SCAN, HSE06, DD-PBE0, HISS, with the search for lower states, in our DFT code (168 atoms): 120 s on one H200.", "single points in HSE06, with the search for lower states, in our DFT code (168 atoms): 41 s on one H200."]}